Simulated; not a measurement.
{"formula": "Rb2S", "space_group": "Fm-3m", "property": "relaxed structure and ground state", "method": {"name": "PBE", "program": "VASP 6.6.1", "in_general": "The crystal is relaxed with density functional theory in VASP, a plane-wave PAW code, using PBE, a GGA functional, with spin. DFT starts from a learned potential's guess (PET-MAD or PET-OMat) where that lies near the starting structure, and from the starting structure too where the guess goes far. A few collinear magnetic orders are tried wherever a moment survives, and the relaxation keeps the starting symmetry unless such an order lowers it. All this is at 0 K, for perfectly ordered crystals, without zero-point energy, spin–orbit coupling, a Hubbard U or long-range dispersion forces. VASP gives the energies, forces and stresses, and our own optimiser moves the atoms and the cell, with the stress corrected for the finite cutoff."}, "values": {"volume_Å3_per_atom": 40.07, "density_g_per_cm3": 2.8, "formation_energy_eV_per_atom": -1.012, "band_gap_eV": 1.96, "least_direct_gap_eV": 2.3, "magnetic_order": "none"}, "structure": {"cell": {"a": 7.834}, "sites": [["Rb", "8c", 0.25, 0.25, 0.25], ["S", "4a", 0, 0, 0]], "relaxed_in": "PBE", "starting_structure": "a measured one from the Crystallography Open Database", "before_relaxation": {"space_group": "Fm-3m", "cell": {"a": 7.65}, "sites": [["Rb", "8c", 0.25, 0.25, 0.25], ["S", "4a", 0, 0, 0]]}}, "measured": ["Measured at an unlisted temperature: a = 7.650 Å (Wyckoff, Crystal Structures, volume 1, 1963; COD 9009068). The relaxed volume is 7.4% larger."], "notes_on_the_results": {"notes": ["Relaxed Rb₂S: space group Fm-3m, 3 atoms in the primitive cell, 40.07 Å³ per atom, 2.80 g/cm³", "Neighbours: Rb has 4 S at 3.39 Å [RbS₄ tetrahedron]. S has 8 Rb at 3.39 Å [SRb₈ cube]. The shortest Rb–Rb distance is 3.92 Å.", "Formation energy: −1.012 eV per atom, from bcc Rb (space group Im-3m) and orthorhombic S₈ (space group Fddd).", "Magnetism: no moments survive from a start with parallel spins.", "Band gap (PBE): 1.96 eV, indirect, from X to Γ. The least direct gap is 2.30 eV, at Γ."]}, "run_times": {"this_calculation": ["VASP, PBE single point (3 atoms, 4×4×4 k-mesh, spin-polarised, light settings): 14 s on 16 vCPUs (Intel Xeon).", "The learned potential PET-OMat, finite-difference Hessian to precondition DFT's relaxation, 2 runs (3 atoms): 7 s each on 4 vCPUs (Intel Xeon).", "VASP, PBE relaxation, 2 runs (3 atoms, 3 steps): 23 s (6×6×6 k-mesh) and 31 s (4×4×4 k-mesh) on 16 vCPUs (Intel Xeon).", "VASP, PBE single point with band energies (3 atoms, 4×4×4 k-mesh, bands at 38 k-points): 15 s on 16 vCPUs (Intel Xeon).", "Together these used 23 vCPU-minutes."]}}